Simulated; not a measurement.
{"formula": "BaZn(CO3)2", "space_group": "R-3", "property": "Seebeck coefficient against doping and temperature", "of": {"carriers": "holes"}, "method": {"name": "Boltzmann equation at a constant relaxation time, on r²SCAN's bands with spin–orbit coupling", "program": "The DFT code and BoltzTraP2 26.3.1", "known_error": "In our only tests with gaps over 1 eV in r²SCAN, on three oxides and TiCoSb, whose gaps reach 2.2 eV, it fell short of all 14 measured coefficients, typically by a third."}, "notes": ["BoltzTraP2 interpolated the bands from 135 k-points that symmetry leaves distinct, and misses further points near the edges by about 1 meV.", "Each mass is that of one parabolic band with as many holes and the same conductivity or Seebeck coefficient.", "The values without an axis are for grains of all orientations side by side.", "While one sign of carrier conducts, the coefficient depends on how the relaxation time changes with energy, and not on its length. The second set of values has scattering in proportion to the density of states, which in doped crystals missed measurements by more, nearly always falling short, and sometimes had the wrong sign.", "Doping only moves the Fermi level in the static crystal's bands, which is crude at 10²¹ per cm³. Phonon drag and polarons are left out, and whether the crystal can be so doped or so heated isn't calculated.", "The remaining notes are on the crystal's structure and ground state.", "The gap in r²SCAN is typically 20 to 30% too narrow, by our tests."], "caution": "Some of these results are doubtful; see the notes after them.", "values": {"net_doping_per_cm3": [1e+18, 1e+19, 1e+20, 1e+21], "seebeck_coefficient_microvolt_per_K": {"300 K": [845, 647, 448, 250], "600 K": [885, 687, 489, 289], "900 K": [903, 705, 506, 307]}, "seebeck_coefficient_with_scattering_by_density_of_states_microvolt_per_K": {"300 K": [836, 638, 440, 249], "600 K": [902, 704, 506, 308], "900 K": [930, 733, 534, 336]}, "seebeck_coefficient_by_axis_microvolt_per_K": {"a": {"300 K": [844, 646, 448, 249], "600 K": [886, 687, 489, 290], "900 K": [903, 705, 507, 307]}, "c": {"300 K": [848, 650, 452, 252], "600 K": [884, 686, 487, 288], "900 K": [900, 702, 504, 304]}}, "conductivity_over_relaxation_time_1e18_per_ohm_m_s": {"300 K": [0.0031, 0.031, 0.31, 3.0], "600 K": [0.0022, 0.022, 0.22, 2.1], "900 K": [0.0018, 0.018, 0.18, 1.7]}, "conductivity_over_relaxation_time_by_axis_1e18_per_ohm_m_s": {"a": {"300 K": [0.0037, 0.037, 0.37, 3.6], "600 K": [0.0027, 0.027, 0.27, 2.6], "900 K": [0.0022, 0.022, 0.21, 2.1]}, "c": {"300 K": [0.0018, 0.018, 0.18, 1.7], "600 K": [0.0013, 0.013, 0.13, 1.3], "900 K": [0.001, 0.01, 0.1, 1.0]}}, "fermi_level_below_the_valence_band_top_eV": {"300 K": [-0.2, -0.14, -0.08, -0.02], "600 K": [-0.45, -0.33, -0.21, -0.09], "900 K": [-0.71, -0.53, -0.35, -0.17]}, "conductivity_mass_in_electron_masses": {"300 K": [9.2, 9.2, 9.2, 9.5], "600 K": [13, 13, 13, 13], "900 K": [16, 16, 16, 16]}, "seebeck_mass_in_electron_masses": {"300 K": [15, 15, 15, 15], "600 K": [10, 10, 10, 10], "900 K": [7.9, 7.9, 7.9, 7.7]}, "highest_power_factor_over_relaxation_time_1e10_W_per_m_K2_s": {"300 K": 18, "600 K": 18, "900 K": 16}, "doping_at_that_power_factor_per_cm3": {"300 K": 1e+21, "600 K": 1e+21, "900 K": 1e+21}, "seebeck_coefficient_at_that_power_factor_microvolt_per_K": {"300 K": 250, "600 K": 289, "900 K": 307}, "gap_of_these_bands_eV": 4.54}, "structure": {"cell": {"a": 5.015, "c": 17.078}, "sites": [["Ba", "3a", 0, 0, 0], ["Zn", "3b", 0, 0, 0.5], ["C", "6c", 0, 0, 0.2378], ["O", "18f", 0.0442, 0.4673, 0.9069]], "relaxed_in": "r²SCAN", "starting_structure": "a calculated one, made by putting other elements into a structure from the Materials Project or the Crystallography Open Database and relaxing it with the learned potential PET-OMat"}, "ground_state": {"method": "r²SCAN", "program": "dft", "energy_above_hull_meV_per_atom": 25, "magnetic_order": "none"}, "notes_on_the_results": {"notes": ["The holes are so heavy that they may hop rather than move in bands, which the calculation assumes.", "The bands have a gap of 4.54 eV, against a gap of 4.54 eV without spin–orbit coupling.", "Within 0.3 eV of their top, the valence bands have maxima at the zone-boundary point k = (0.5, 0, 0.5) (3 valleys). Here k is in the reciprocal axes of the conventional cell. Valleys with a barrier of under 15 meV between them count as one.", "The highest power factor is sought among the dopings of 10¹⁷ to 10²¹ per cm³ that give the coefficient the carriers' own sign, and leave the Fermi level within 0.5 eV of the gap. At 300, 600 and 900 K it is still rising at one of those limits."]}, "run_times": {"this_property": ["r²SCAN+SOC single point with band energies, 3 runs (10 atoms, 81 k-points): from 4 s (bands at 8 k-points) to 9 s (bands at 107 k-points) on 16 vCPUs (AMD EPYC), summing to 21 s.", "BoltzTraP2, band interpolation and Boltzmann transport (10 atoms, 8 bands, 135 irreducible k-points): 8 s on 4 vCPUs (AMD EPYC).", "BoltzTraP2, band interpolation and search for valleys (10 atoms, 8 bands, 135 irreducible k-points): 3 s on 4 vCPUs (AMD EPYC).", "Together these used 6.3 vCPU-minutes."]}}